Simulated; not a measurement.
{"formula": "C18H16FN", "space_group": "P-1", "property": "orbital make-up of the electronic states", "method": {"name": "r²SCAN+rVV10, with Löwdin's projections of the states", "program": "our DFT code", "known_error": "In our tests on 61 crystals, our DFT code and VASP agreed within 0.05 eV on a centre and 1 point on a share nine times in ten, but another choice of orbitals often changes a share by 10 to 60% of itself, and typically moves a centre by 0.1 eV, or by 0.3 for an early metal's d and 0.7 for a metal's p."}, "notes": ["Our DFT code projects the states on free atoms' orbitals, made orthogonal by Löwdin's method, and our own script averages over energy, so counts and shares are approximate.", "A shell's centre is the mean energy of the middle 80% of its filled states, over all its element's atoms, and its marks are the means around their 10% and 90% points. Its count includes its share of the bonds, so a formally empty shell has one too.", "What a shell has below the lowest energy that is counted, as in the 2s bands of N, O and F, is left out, so its count can be short.", "Energies are from the valence-band top, and states are counted down to −12 eV. A shell may have gaps between its marks, so its centre is a mean and needn't be a level. Weight in a distant band can pull a mark far out, and the centre too.", "The shares of the highest filled and the lowest empty state are means over any states that are degenerate with them. Those within 0.3 eV can differ, since a flatter band nearby can outweigh that state.", "The rest of the states lies in shells that aren't named, such as most elements' outer s, or in no orbital, as between the atoms.", "The remaining notes are on the crystal's structure and ground state.", "In a crystal of molecules, the gap in r²SCAN+rVV10 was typically 35 to 45% narrower than by G₀W₀ in our tests."], "structure": {"cell": {"a": 8.635, "b": 9.521, "c": 9.567, "alpha": 108.84, "beta": 100.36, "gamma": 114.41}, "sites": [["C", "2i", 0.0256, 0.1159, 0.2704], ["C", "2i", 0.028, 0.2051, 0.4187], ["C", "2i", 0.1081, 0.7642, 0.3708], ["C", "2i", 0.1118, 0.8693, 0.5291], ["C", "2i", 0.119, 0.0505, 0.8239], ["C", "2i", 0.1726, 0.6396, 0.3832], ["C", "2i", 0.1934, 0.5414, 0.2299], ["C", "2i", 0.232, 0.6357, 0.1284], ["C", "2i", 0.244, 0.7967, 0.1725], ["C", "2i", 0.2557, 0.0361, 0.6289], ["C", "2i", 0.261, 0.5651, 0.9907], ["C", "2i", 0.2602, 0.1287, 0.777], ["C", "2i", 0.2829, 0.8807, 0.0762], ["C", "2i", 0.3008, 0.6489, 0.8958], ["C", "2i", 0.311, 0.8077, 0.9394], ["C", "2i", 0.3564, 0.5266, 0.2949], ["C", "2i", 0.3584, 0.7275, 0.5176], ["C", "2i", 0.4465, 0.6298, 0.4495], ["H", "2i", 0.0341, 0.3132, 0.7127], ["H", "2i", 0.069, 0.5436, 0.4055], ["H", "2i", 0.0705, 0.4146, 0.1566], ["H", "2i", 0.1314, 0.1742, 0.2276], ["H", "2i", 0.141, 0.3354, 0.4947], ["H", "2i", 0.198, 0.9706, 0.3166], ["H", "2i", 0.251, 0.4404, 0.9578], ["H", "2i", 0.2901, 1.0043, 0.1096], ["H", "2i", 0.322, 0.5902, 0.7887], ["H", "2i", 0.3404, 0.8757, 0.8673], ["H", "2i", 0.3426, 0.7237, 0.6274], ["H", "2i", 0.3671, 0.0957, 0.592], ["H", "2i", 0.3735, 0.2575, 0.8554], ["H", "2i", 0.3974, 0.4478, 0.2188], ["H", "2i", 0.4416, 0.8642, 0.5475], ["H", "2i", 0.4278, 0.3533, 0.481], ["N", "2i", 0.223, 0.8746, 0.3123], ["F", "2i", 0.1224, 0.1408, 0.9679]], "relaxed_in": "r²SCAN+rVV10", "starting_structure": "a measured one from the Crystallography Open Database"}, "values": {"filled_shells": {"C 2p": {"electrons_per_atom": 2.8, "centre_eV": -5.19, "lower_mark_eV": -9.5, "upper_mark_eV": -1.5}, "H 1s": {"electrons_per_atom": 0.7, "centre_eV": -6.17, "lower_mark_eV": -9.8, "upper_mark_eV": -3.2}, "N 2p": {"electrons_per_atom": 3.7, "centre_eV": -5.28, "lower_mark_eV": -9.9, "upper_mark_eV": -0.1}, "F 2p": {"electrons_per_atom": 5.2, "centre_eV": -6.66, "lower_mark_eV": -9.7, "upper_mark_eV": -3.9}}, "shares_within_0.3_eV_of_the_valence_band_top_percent": {"C 2p": 58, "N 2p": 34, "H 1s": 4, "the rest": 3}, "shares_within_0.3_eV_of_the_conduction_band_bottom_percent": {"C 2p": 89, "H 1s": 3, "the rest": 8}, "shares_of_the_highest_filled_state_percent": {"C 2p": 58, "N 2p": 35, "H 1s": 4, "the rest": 3}, "shares_of_the_lowest_empty_state_percent": {"C 2p": 86, "H 1s": 4, "N 2p": 1, "the rest": 9}}, "ground_state": {"method": "r²SCAN+rVV10", "program": "our DFT code", "energy_above_hull_meV_per_atom": 201, "magnetic_order": "none"}, "notes_on_the_results": {"notes": ["The remaining notes are on the crystal's structure and ground state.", "Its volume ends 6% smaller than in the measured structure from which it began. The calculation leaves out thermal and zero-point expansion."]}, "run_times": {"this_property": ["Our DFT code, r²SCAN+rVV10 single point with density of states (72 atoms, 48 k-points, 392-point k-mesh for the density of states): 5.1 min on 16 vCPUs (Intel Xeon)."]}}